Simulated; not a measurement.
{"formula": "YbPO4", "space_group": "I4_1/amd", "property": "a calculation that gave no result", "of": "the optical frequencies, with the atoms that move in each", "method": {"name": "lattice dynamics at Γ, starting from the crystal as relaxed in MS2", "program": "VASP 6.6.1", "in_general": "The harmonic frequencies at the zone centre of the primitive cell are calculated in the ground state's own method and magnetic order, for a metal or an insulator. They leave out the longitudinal shift, anharmonicity and the rest of the zone, so they can't show that a crystal is stable. Against 15 or more crystals' measurements, r²SCAN's and HSE06's highest frequency was typically 2 or 3% off, more if soft. Our DFT code gives the force constants, or VASP the forces on displaced atoms, from which our own scripts take them. The scripts impose the crystal's symmetry and the acoustic sum rule, and find the modes."}, "notes": ["Its times may leave out other runs that it had begun."], "structure": {"origin_choice": 2, "cell": {"a": 6.835, "c": 5.952}, "sites": [["Yb", "4a", 0, 0.75, 0.125], ["P", "4b", 0, 0.25, 0.375], ["O", "16h", 0, 0.0744, 0.2129]], "relaxed_in": "MS2", "starting_structure": "a measured one from the Crystallography Open Database"}, "notes_on_the_results": {"notes": ["The electrons did not reach self-consistency in VASP."]}, "run_times": {"this_calculation": ["VASP, MS2 single point (12 atoms, 192 k-points, spin-polarised, light settings): 18 min on 4 vCPUs (AMD EPYC).", "VASP, MS2 single point (12 atoms, 150 k-points, spin-polarised): 79 min on 16 vCPUs (AMD EPYC).", "The learned potential PET-OMat, finite-difference Hessian to precondition DFT's relaxation (24 atoms): 9 s on 4 vCPUs (AMD EPYC).", "VASP, MS2 relaxation (24 atoms, 81 k-points, spin-polarised, 3 steps): 3.9 h on 32 vCPUs (AMD EPYC).", "VASP, MS2 single point with band energies (12 atoms, 150 k-points, bands at 280 k-points, spin-polarised): 95 min on 16 vCPUs (AMD EPYC).", "VASP, MS2 forces in one displaced cell for Γ phonons, with its SCF unconverged (12 atoms, 256 k-points, spin-polarised): 3.5 h on 16 vCPUs (AMD EPYC).", "Together these used 231 vCPU-hours."]}}